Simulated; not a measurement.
{"property": "capture of carriers at a defect's level", "host": "wurtzite GaN", "formula": "GaN", "space_group": "P6_3mc", "defect": "Li on a site of Ga next to Mg on a site of Ga", "symbol": "Li_Ga–Mg_Ga", "level": "(0/-1)", "method": "Every value is calculated by DFT, and not measured, in our plane-wave PAW DFT code. Each is under its method's name: the screened hybrid HSE06; DD-r²SCAN, which is r²SCAN with a share of 1/ε∞ = 0.184 of unscreened exact exchange; the middle-range hybrid HISS; or plain r²SCAN, whose gap is too narrow. The cell has 156 sites, on r²SCAN's lattice, with one mean-value k-point and smooth cutoffs centred on 480 eV (HSE06 and HISS) and 510 eV (DD-r²SCAN and r²SCAN). Each charge's start came from a search of many sites, shapes and spins in r²SCAN and HSE06, on an earlier build, or from further HSE06 relaxations that bettered it. HSE06 relaxed those starts. To find two states that a downhill path joins, one charge's structure is then given the other charge and relaxed. Each method relaxed both states at those spins, and followed each along the line through the minima, with closed shells kept unpolarised. Lower electronic states were searched for at both minima's structures, and not at the other points. The points take a looser SCF tolerance than the default, which moved a test's energy by under 0.2 meV. Where the carrier leaves its orbital on the defect, the difference of the two curves is extended as a straight line. Levels have Kumagai and Oba's correction (Phys. Rev. B 89, 195205), and count from that method's own band edges. The ions beyond the cell are added, as a second vibration that a point charge displaces, to the relaxation energies, Huang–Rhys factors, light, barriers and cross-sections. Cross-sections follow Alkauskas, Yan and Van de Walle (Phys. Rev. B 90, 075202), on each method's anharmonic curves. All take HSE06's electron–phonon coupling with the bands within 26 meV of the edge, uncorrected for the cell's charge, and a point charge's Sommerfeld factor at HSE06's harmonic mean mass. That analysis is by our own code. There is no spin–orbit coupling, dispersion term, vibrational entropy or narrowing of the gap by vibrations.", "lab_check": {"result": "This kind missed most of the marks that were set before it was compared with measurements. Only its levels passed. The figures are HSE06's, mostly for Si, Ge and GaN, and no gate oxide or silicon nitride was checked.", "levels": "Passed in HSE06 and DD-r²SCAN, and missed in the other two. 55 of 57 were found, and missed by 0.13 eV on average (10% of the gap), and by up to 0.67. DD-r²SCAN's missed by 0.13, HISS's by 0.18 and r²SCAN's by 0.28. Differences within a host missed by 0.14 eV, which is 90% of their mean size, though those over 0.2 eV had the right sign in 93% of pairs. The only three in oxides (Ga₂O₃ and ZnO) were all about 0.4 eV too shallow (34 to 71% of their depth). HSE06's gaps of GaN and AlN are 8% too narrow, and the other hybrids' 5 to 16% too wide. Oxides' gaps may be further off.", "relaxation_energies": "Missed. 20 were too large by 0.17 eV on average (53% of the measured mean), as an offset and not a factor, and the other hybrids' were larger still. In GaN about 0.07 eV of that comes from how the measured ones are defined. Changes within a host were good to 28%, and those over 0.1 eV had the right sign in 96% of pairs. Ten phonon energies were 37% too low, largely as they leave out the ions beyond the cell.", "light": "Missed. All 16 energies were too low, by 0.45 eV on average (17%; DD-r²SCAN's missed by 12% and HISS's by 11%) and by up to 1.3 in ZnO, though changes over 0.2 eV within a host all had the right sign. Ten widths in GaN were within 11% on average, but their order was unreliable.", "cross_sections": "Missed badly. 30 of 44 got a value. The 16 that release under three times their relaxation energy were off by a median factor of 10, and by up to 10⁵. The other 14 were off by a median factor of about 6,000, and by up to 10¹⁰ or more, nearly all too low, as were all 7 at attractive centres.", "barriers": "Missed. The cross-sections' own had a value for only 11, which missed by 0.02 eV on average, or as much as their size. Of the 16 classical barriers on the curves, 8 were under 0.1 eV, and the rest were 0.12 to 2.3 eV. So a high barrier or a small cross-section here doesn't show that the real capture is slow."}, "known_error": "A random sample, of 69 levels of 25 defects, was repeated in HSE06 in a cell about twice as large, at one k-point. In gaps over 2 eV the levels moved by 0.3% of the gap on average, the relaxation energies by 1.5% of their mean and the barriers by 5% of theirs. In narrower gaps those were 1.3%, 7% and 27%, the last mostly in a few cases. Cross-sections typically moved under twofold, but at worst by over 10⁵ (in Ge). By the later, fuller set of those repeats, about one in nine distances between the minima, and one in seven Huang–Rhys factors, moved by 10% or more. Searching 26 crossings in all coordinates changed their barriers by about 20% of their mean, and lowered 5 by over 0.1 eV. In a small cell, VASP's HSE06 repeated 172 sums of the two relaxation energies to 0.3% of their mean in the wider gaps, and to 0.5% in the narrower. In one more it ended in another electronic state, and was 55% higher. A barrier that rests on an extended curve is rough. Searching 61 defects again, with three times the random moves, found a lower state at 7 of their 183 stable charges (4%).", "definitions": "Q is the mass-weighted distance along the straight line from the higher charge's minimum (x = 0) to the lower's (x = 1). A charge's relaxation energy is its energy at the other's structure above its own minimum. Its phonon energy is from the cell's curvature along Q about that minimum, and its Huang–Rhys factor counts the phonons in its relaxation. A barrier on the curves is the least classical energy at which the two states meet, with the carrier at its band's edge. Tunnelling or a crossing off the line can make a real activation energy far lower, and a repulsive centre's field adds to it. Marcus's is (released − λ)²/4λ, for the mean relaxation energy λ, where the two are within twofold. A capture is inverted if it releases more than the final charge's relaxation energy. Light's energies are vertical ones, between the level and that band's edge. They're given where they lie in the gap and both charges keep the carrier on the defect, and don't show that it glows. A width is at half height, for a Gaussian. It takes one vibration along the line for all those in the cell, and so is narrower than they would give wherever soft and stiff ones both take part. A cross-section is for direct capture by many phonons alone, into one final structure, and is the coefficient over √(3kT/m), with the density-of-states mass. It leaves out capture through excited or hydrogen-like states, other vibrations, Auger capture and light, so a real one can be far larger. The carrier is taken to be in its band, though many oxides trap holes by themselves. A host's atom between the sites, with an empty site beside it, has sometimes just swung aside by about 1 Å, with its bonds whole. A small v is a vacancy.", "notes_with_values_in_HSE06_unless_they_name_another_method": ["Some of these results are doubtful; see the notes after them."], "band_gap_eV": {"HSE06": 3.21, "DD-r²SCAN": 3.69, "HISS": 4.06, "r²SCAN": 2.36}, "level_above_valence_band_eV": {"HSE06": 2.73, "DD-r²SCAN": 2.92, "HISS": 3.21, "r²SCAN": 2.09}, "distance_between_the_minima_u½Å": {"HSE06": 3.39, "DD-r²SCAN": 3.39, "HISS": 3.32, "r²SCAN": 3.41}, "longest_move_of_an_atom_Å": {"HSE06": 0.32, "DD-r²SCAN": 0.33, "HISS": 0.33, "r²SCAN": 0.32}, "part_of_each_relaxation_energy_from_ions_beyond_the_cell_eV": 0.14, "states": [{"charge": 0, "net_spin_μB": 1, "structure_in_HSE06": "One N lies between the sites, with 1 N at 1.37 Å, 1 Li at 2.00 Å and 2 Ga at 2.01 to 2.02 Å. One Li lies 0.34 Å from a 4-fold site of Ga, with 4 N at 1.89 to 2.02 Å. One Mg lies on a 4-fold site of Ga, with 3 N at 1.98 to 2.00 Å. A 4-fold site of N is empty, 1.03 Å from the N, 2.14 Å from the Li and 4.99 Å from the Mg.", "relaxation_energy_eV": {"HSE06": 1.02, "DD-r²SCAN": 1.05, "HISS": 1.11, "r²SCAN": 0.96}, "phonon_energy_meV": {"HSE06": 25, "DD-r²SCAN": 26, "HISS": 27, "r²SCAN": 24}, "Huang_Rhys_factor": {"HSE06": 37.0, "DD-r²SCAN": 37.0, "HISS": 38.0, "r²SCAN": 35.0}}, {"charge": -1, "net_spin_μB": 2, "structure_in_HSE06": "One N lies between the sites, with 1 N at 1.37 Å, 1 Li at 1.93 Å and 2 Ga at 2.04 Å. One Li lies 0.36 Å from a 4-fold site of Ga, with 4 N at 1.89 to 2.10 Å. One Mg lies on a 4-fold site of Ga, with 3 N at 2.00 to 2.02 Å. A 4-fold site of N is empty, 1.21 Å from the N, 2.14 Å from the Li and 4.89 Å from the Mg.", "relaxation_is_a_rough_one_from_an_extended_curve_in": "r²SCAN", "relaxation_energy_eV": {"HSE06": 1.04, "DD-r²SCAN": 1.09, "HISS": 1.16, "r²SCAN": 0.99}, "phonon_energy_meV": {"HSE06": 27, "DD-r²SCAN": 28, "HISS": 29, "r²SCAN": 26}, "Huang_Rhys_factor": {"HSE06": 35.0, "DD-r²SCAN": 36.0, "HISS": 37.0, "r²SCAN": 34.0}}], "electron_capture": {"reaction": "Li_Ga–Mg_Ga(0) + e⁻ → Li_Ga–Mg_Ga(-1)", "centre": "neutral", "energy_released_eV": {"HSE06": 0.48, "DD-r²SCAN": 0.77, "HISS": 0.84, "r²SCAN": 0.27}, "barrier_on_the_curves_eV": {"HSE06": 0.08, "DD-r²SCAN": 0.03, "HISS": 0.02}, "Marcus's_barrier_eV": {"HSE06": 0.07, "DD-r²SCAN": 0.02, "HISS": 0.02, "r²SCAN": 0.13}, "absorbed_light_that_frees_the_carrier_eV": {"HSE06": 1.51, "DD-r²SCAN": 1.82, "HISS": 1.96, "r²SCAN": 1.23}, "direct_multiphonon_cross_section_at_300_K_cm²": {"HSE06": 4.4e-15, "DD-r²SCAN": 4.2e-14, "HISS": 4.4e-14, "r²SCAN": 4.7e-16}, "its_range_among_the_hybrids_in_decades": 1.0, "in_HSE06": {"coupling_eV_per_u½Å": 0.11, "coupling_taken_at": "Li_Ga–Mg_Ga(-1)", "Sommerfeld_factor_at_300_K": 1.0, "coefficient_at_300_K_cm³_per_s": 1.1e-07, "cross_section_cm²": {"150 K": 1.4e-15, "450 K": 6.8e-15}, "its_activation_energy_near_300_K_eV": 0.03}}, "hole_capture": {"reaction": "Li_Ga–Mg_Ga(-1) + h⁺ → Li_Ga–Mg_Ga(0)", "centre": "attractive", "energy_released_eV": {"HSE06": 2.73, "DD-r²SCAN": 2.92, "HISS": 3.21, "r²SCAN": 2.09}, "barrier_rests_on_an_extended_curve_in": "HSE06, DD-r²SCAN, HISS and r²SCAN", "Marcus's_barrier_eV": {"HSE06": 0.7, "DD-r²SCAN": 0.79, "HISS": 0.95, "r²SCAN": 0.32}, "emitted_light_eV": {"HSE06": 1.71, "DD-r²SCAN": 1.87, "HISS": 2.1, "r²SCAN": 1.14}, "its_width_at_0_K_eV": {"HSE06": 0.43, "DD-r²SCAN": 0.44, "HISS": 0.46, "r²SCAN": 0.41}, "doubts_on_the_cross_section": "An attractive centre often captures much faster through its hydrogen-like states.", "direct_multiphonon_cross_section_at_300_K_cm²": {"HSE06": 1.1e-22, "DD-r²SCAN": 4.5e-24, "HISS": "under 1e-24", "r²SCAN": 1.7e-18}, "in_HSE06": {"coupling_eV_per_u½Å": 0.013, "coupling_taken_at": "Li_Ga–Mg_Ga(0)", "Sommerfeld_factor_at_300_K": 12.0, "coefficient_at_300_K_cm³_per_s": 1.1e-15, "cross_section_cm²": {"150 K": 6.8e-24, "450 K": 1.6e-21}, "its_activation_energy_near_300_K_eV": 0.15}}, "agreement_between_methods": {"the_level_lies": {"in the gap's upper half": "HSE06, DD-r²SCAN, HISS and r²SCAN"}, "the_lower_barrier_on_the_curves_is": {"the electron's": "HSE06, DD-r²SCAN, HISS and r²SCAN"}, "the_electron's_capture_is": {"not inverted": "HSE06, DD-r²SCAN, HISS and r²SCAN"}, "the_hole's_capture_is": {"inverted": "HSE06, DD-r²SCAN, HISS and r²SCAN"}, "range_of_λ_among_the_hybrids_as_percent_of_its_mean": 10}, "atoms_in_HSE06": {"orbital_that_takes_the_carrier": "By Löwdin's projections at x = 0.5 and one k-point, which can make like atoms differ, it has 39% on Ga3 (mostly p), 6% on N8 (mostly p), 6% on Ga1 (mostly p), 6% on N1 (mostly s), 5% on Ga2 (mostly p) and 5% on N9 (mostly p), and 9% on the half of the atoms that is furthest from the defect.", "bonds_and_near_distances_that_change_most_Å_from_0_to_-1": ["N1–Ga3 3.33 → 3.17", "Ga3–N10 1.866 → 1.955", "Ga3–N9 1.871 → 1.956", "N2–Li1 2.021 → 2.101", "Ga3–N8 1.874 → 1.947", "N1–Li1 1.995 → 1.928", "N8–Ga4 1.996 → 1.936"], "columns": "atom | place at x = 0, in Å from the defect's middle | move to x = 1, in Å | moments at x = 0 and 1, in μB | Bader charges likewise", "nearest_atoms": ["Li1 | 0.27 0.74 0.52 | 0.02 0.01 0.01 | 0.03 0.04 | 0.86 0.86", "Mg1 | -3.01 0.54 0.36 | 0.09 -0.04 -0.03 | 0.01 0.02 | 1.68 1.69", "N1 | 0.90 -0.81 -0.56 | -0.20 0.02 0.02 | 0.39 0.49 | -0.92 -0.88", "N2 | -0.47 -0.80 -0.56 | -0.20 0.02 0.01 | 0.37 0.35 | -0.95 -1.01", "N3 | 0.25 2.41 -0.36 | 0.01 0.01 0.00 | 0.00 0.01 | -1.76 -1.76", "N4 | 0.25 0.47 2.39 | 0.01 0.00 0.01 | 0.01 0.01 | -1.76 -1.76", "N5 | -2.91 2.39 -0.35 | 0.01 -0.01 0.00 | 0.00 0.00 | -1.83 -1.83", "N6 | -2.91 0.44 2.35 | 0.01 0.00 -0.01 | 0.00 0.00 | -1.82 -1.82", "N7 | -4.56 -0.51 -0.34 | 0.02 0.00 0.00 | 0.00 0.00 | -1.82 -1.82", "Ga1 | 1.72 -2.41 0.34 | 0.00 0.10 0.00 | 0.02 0.09 | 1.66 1.61", "Ga2 | 1.72 -0.46 -2.37 | 0.00 0.03 0.09 | 0.02 0.08 | 1.67 1.62", "Ga3 | 3.71 0.65 0.46 | -0.23 -0.19 -0.12 | 0.01 0.36 | 1.59 1.19", "N8 | 5.01 -0.46 -0.31 | 0.06 0.00 0.00 | 0.00 0.07 | -1.67 -1.68", "N9 | 3.43 0.45 2.29 | 0.01 0.00 0.00 | 0.00 0.06 | -1.67 -1.68", "N10 | 3.42 2.32 -0.32 | 0.02 -0.02 0.01 | 0.00 0.05 | -1.67 -1.68", "Ga4 | 6.66 0.46 0.33 | -0.02 0.00 0.00 | 0.00 0.01 | 1.68 1.68"]}, "curves_in_HSE06": {"columns": "x | Q in u½Å | the cell's energy in eV above its own minimum, of Li_Ga–Mg_Ga(0) | of Li_Ga–Mg_Ga(-1). Brackets mark a point that the curve leaves out, as one charge's electrons are changing their state there or before it, and a dash one that wasn't obtained.", "points": ["-1.79 | -6.07 | 2.596 | –", "-1.30 | -4.41 | 1.394 | –", "-0.84 | -2.85 | 0.593 | –", "-0.40 | -1.36 | 0.136 | (1.337)", "0.00 | 0.00 | 0.000 | 0.894", "0.25 | 0.85 | 0.055 | 0.532", "0.50 | 1.70 | 0.221 | 0.245", "0.75 | 2.54 | 0.497 | 0.063", "1.00 | 3.39 | 0.882 | 0.000", "1.38 | 4.67 | 1.649 | 0.145", "1.76 | 5.98 | 2.639 | 0.598", "2.17 | 7.37 | (3.797) | 1.388", "2.62 | 8.89 | – | (2.530)"]}, "host_crystal": {"primitive_cell_Å": ["3.1839 0.0000 0.0000", "-1.5920 2.7574 0.0000", "0.0000 0.0000 5.1846"], "supercell_matrix": [[3, -1, 1], [-2, -3, 2], [1, -2, -2]], "nearest_image_Å": 12.6, "means_over_directions_in_r²SCAN": {"optical_permittivity": 5.43, "static_permittivity": 9.95, "mean_longitudinal_optical_phonon_meV": 91}, "masses_of_one_band_and_valley_in_HSE06": {"electron": {"density_of_states": 0.2, "harmonic_mean": 0.2}, "hole": {"density_of_states": 1.4, "harmonic_mean": 0.51}}}, "notes_on_the_results": {"notes_with_values_in_HSE06_unless_they_name_another_method": ["In r²SCAN the search's lowest Li_Ga–Mg_Ga(0) had a net spin of 3 μB, but that method's values here are at HSE06's spin.", "This Li_Ga–Mg_Ga(-1) lies 1.95 eV above the lowest that was found at that charge, and so is metastable. The level between the two charges' lowest states is at 0.78 eV from the valence band's edge.", "At the other charge's structure Li_Ga–Mg_Ga(-1) has a lower electronic state than the one whose values are given: by 1.01 eV in HSE06 (net spin 0 μB) and 1.09 eV in HISS (net spin 0 μB)."]}, "run_times": ["HSE06 relaxation and search for lower electronic states in our DFT code, 4 runs (156 atoms): 22 to 53 s each on one H100.", "HSE06 in our DFT code: both charges' relaxations, the points of both curves, and the searches for lower electronic states (156 atoms): 269 s on one H100.", "HSE06 relaxation of the perfect supercell, and band edges in the primitive cell, in our DFT code (156 atoms): 19 s on one H200.", "HSE06 electron–phonon couplings with the band edges in our DFT code (156 atoms): 173 s on one H100.", "DD-r²SCAN in our DFT code: both charges' relaxations, the points of both curves, and the searches for lower electronic states (156 atoms): 238 s on one H100.", "DD-r²SCAN relaxation of the perfect supercell, and band edges in the primitive cell, in our DFT code (156 atoms): 17 s on one H200.", "HISS in our DFT code: both charges' relaxations, the points of both curves, and the searches for lower electronic states (156 atoms): 277 s on one H100.", "HISS relaxation of the perfect supercell, and band edges in the primitive cell, in our DFT code (156 atoms): 28 s on one H200.", "r²SCAN in our DFT code: both charges' relaxations, the points of both curves, and the searches for lower electronic states (156 atoms): 1,089 s on 32 vCPUs (AMD EPYC 9755).", "r²SCAN relaxation of the perfect supercell, and band edges in the primitive cell, in our DFT code (156 atoms): 12 s on one H200."]}